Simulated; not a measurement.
{"material": "amorphous SiO₂/largely crystalline HfO₂ with an oxide layer of 50% Ca and 50% La", "family": "dipole layers between amorphous silica and largely crystalline hafnia", "design": {"dopant": "Ca", "codopant": "La", "share": 50}, "added_cations_1e14_per_cm2": {"Ca": 3.63, "La": 3.63}, "method": "Learned potentials made this structure. NEP89 quenched the two films, and PET-MAD relaxed them, and then, with every mass set to 25 u, melted the middle of the stack at 5000 K, held it at 3200 K for 4.5 ps, cooled it to 1400 K in 9 ps and then to 100 K, and relaxed it. r²SCAN at 500 eV (PAW, Γ point, dipole correction) then relaxed it for up to 12 steps, towards 0.12 eV/Å. Atoms tagged 0 stayed where the potentials put them, and those tagged 2 moved as one body. The undoped stacks' and crystalline oxides' values were calculated beforehand in the DFT code, with the same PAW files. A threshold shift is the vacuum step of a blank, which is the same stack with a layer of HfO₂, less this stack's.", "check_against_measurements": "This method missed its check: for six elements, differences between mean shifts were 0.32 V off, where 0.25 was allowed and predicting no change gives 0.44. That supports a large change's direction, and not its size. The other quantities are unchecked. No measured shift was compared for Ca.", "limits": "There is no silicon channel, gate metal or fixed charge, and the layer was put at the interface by hand. The potentials have no explicit long-range electrostatics. PET-MAD's energies favour large dipoles more than r²SCAN's do, so it probably exaggerates differences between layers. The slab's free faces can set its gap. The melt's height is fixed by an assumed volume for each oxide, which the added thickness mostly repeats.", "note": "This is one small glass. Its step scatters from glass to glass by 0.6 to 1.2 V, depending on the layer, so only the mean of many is a prediction. A state's shares are as the DFT code divides it among the atoms, and another division would give other shares.", "zero_of_the_shifts": "The blank only adds HfO₂ to HfO₂, which should shift nothing, yet its vacuum step lies 0.26 ± 0.05 V from that of the stack with no layer, for an unknown cause. So the zero of these shifts is unsure by about that much, and those from the blank were mostly more negative than the measured ones.", "threshold_shift_of_all_cells_V": {"mean": -0.722, "standard_error": 0.076, "cells": 127, "mean_from_the_stack_with_no_layer": -0.454}, "r2SCAN": {"vacuum_step_hafnia_less_silica_eV": -0.017, "slab_gap_eV": 3.926, "highest_filled_state_shares": {"Si": 0.0, "O": 0.95, "Hf": 0.04, "La": 0.0, "Ca": 0.0}, "lowest_empty_state_shares": {"Si": 0.06, "O": 0.58, "Hf": 0.12, "La": 0.19, "Ca": 0.06}, "threshold_shift_V": -1.589, "largest_force_left_eV_per_angstrom": 0.05, "dopants": {"Ca": {"effective_coordination_number": 5.2, "oxygen_bond_angstrom": 2.347, "share_of_its_oxygens_on_Si": 0.65, "share_of_its_oxygens_on_Hf": 0.45}, "La": {"effective_coordination_number": 4.55, "oxygen_bond_angstrom": 2.373, "share_of_its_oxygens_on_Si": 0.5, "share_of_its_oxygens_on_Hf": 0.43}}, "Si_O_Si_bridges": 41, "oxygens_on_one_Si": 14, "O_O_bonds": 0}, "structure_from_the_learned_potentials": {"cell_angstrom": [10.5, 10.5, 29.0], "elements": "Si Si O O Si O O Si O Si Si Si O O O O Si Si O O O O Si O O O O O Si O Si O O O O O Si O Si O Si O O O O O O O O O Si O Si Si Si Si O Si O O O O O Si Si O O O O O O Si O Hf O Hf O O O O O O O O O Hf O Hf Hf O O O O O O Hf Hf O Hf Hf O O O O O O Hf Hf O Hf Hf Hf O O Hf O Hf O O Hf O Hf O O Hf Hf O Hf O O O O O O Hf O O O O Hf O Hf O O La O Ca La O La O O O La Ca Ca O O Ca O O O", "tags": "011000010001101000101101010110100101011010111000000101110001111011010101222121111121211212211212111121122221112122212222222212112221112211221111111111111111111111", "positions_angstrom": [[4.136, 7.156, 6.324], [6.136, 9.011, 15.399], [7.538, 2.842, 11.216], [8.192, 3.64, 8.642], [0.783, 10.255, 5.976], [3.46, 0.611, 9.008], [5.888, 6.121, 8.543], [4.25, 6.416, 11.689], [10.328, 5.417, 7.921], [1.398, 2.364, 6.469], [1.23, 7.497, 5.895], [8.78, 1.945, 16.822], [8.48, 9.397, 11.292], [1.045, 3.868, 6.046], [2.631, 2.839, 10.097], [9.166, 0.664, 8.841], [3.33, 0.616, 7.401], [4.938, 7.411, 8.939], [5.344, 6.549, 12.814], [4.761, 0.127, 6.861], [9.515, 0.608, 16.351], [10.022, 2.139, 13.487], [5.347, 4.935, 7.52], [3.201, 0.871, 15.206], [4.253, 4.158, 8.43], [8.675, 3.03, 15.61], [7.31, 9.97, 7.077], [1.343, 6.44, 9.878], [9.387, 8.13, 11.059], [4.71, 5.647, 6.205], [8.582, 3.528, 10.189], [0.608, 2.029, 7.85], [0.932, 1.259, 5.34], [1.076, 0.692, 10.092], [3.703, 7.352, 7.883], [4.005, 4.988, 10.951], [5.804, 9.42, 7.145], [5.145, 2.654, 10.519], [9.395, 5.535, 12.258], [8.168, 1.87, 6.695], [10.493, 1.5, 9.23], [9.794, 10.191, 6.572], [6.003, 10.393, 16.284], [6.415, 0.83, 12.279], [2.771, 6.962, 12.138], [0.265, 6.257, 5.452], [1.03, 7.616, 7.524], [5.348, 8.243, 6.077], [2.071, 10.156, 6.994], [5.714, 8.797, 8.649], [7.937, 3.423, 7.069], [9.901, 2.567, 10.307], [8.584, 0.428, 7.319], [2.652, 1.192, 10.302], [4.016, 3.694, 9.985], [1.331, 6.852, 11.46], [6.418, 3.913, 6.892], [10.377, 4.962, 6.358], [2.784, 7.264, 5.467], [4.666, 7.497, 10.513], [0.462, 8.241, 11.567], [8.989, 4.928, 10.817], [8.986, 4.639, 13.537], [0.256, 6.779, 8.69], [6.034, 2.355, 11.866], [8.737, 7.019, 12.133], [2.973, 2.084, 6.771], [9.544, 7.558, 9.495], [0.846, 8.879, 5.125], [0.511, 5.722, 12.316], [8.918, 4.305, 6.114], [9.73, 3.433, 14.407], [3.54, 0.326, 23.811], [10.16, 7.324, 22.348], [6.026, 2.074, 22.048], [8.443, 5.542, 19.707], [6.024, 5.573, 22.055], [4.671, 7.322, 20.17], [2.131, 3.923, 20.14], [7.118, 5.634, 18.1], [9.791, 8.843, 18.108], [1.933, 8.894, 17.961], [0.775, 9.072, 22.055], [9.962, 5.521, 18.362], [0.772, 5.574, 22.061], [1.611, 5.559, 15.94], [7.316, 0.401, 19.903], [2.247, 2.075, 23.44], [5.905, 0.226, 18.428], [8.789, 3.823, 23.816], [8.749, 2.079, 21.852], [2.113, 7.245, 19.878], [9.82, 0.35, 20.14], [3.502, 2.081, 21.856], [7.351, 3.716, 19.69], [10.16, 3.824, 22.345], [3.3, 2.048, 19.68], [5.504, 3.871, 16.239], [0.725, 3.834, 18.754], [8.491, 2.036, 19.804], [6.025, 9.073, 22.052], [7.512, 8.957, 14.525], [9.864, 3.754, 20.274], [3.501, 9.072, 21.859], [3.538, 3.823, 23.814], [8.747, 5.573, 21.859], [2.246, 5.572, 23.444], [3.214, 9.097, 19.706], [4.558, 9.091, 18.18], [8.54, 9.077, 19.735], [2.246, 9.072, 23.443], [0.601, 7.32, 18.504], [8.789, 0.326, 23.806], [8.787, 7.324, 23.818], [7.495, 9.072, 23.44], [9.904, 7.368, 20.204], [10.163, 0.324, 22.339], [6.347, 3.822, 23.865], [3.497, 5.573, 21.858], [7.497, 2.075, 23.436], [3.537, 7.323, 23.813], [4.913, 0.324, 22.341], [6.35, 0.326, 23.866], [1.097, 3.822, 23.872], [3.343, 5.591, 19.758], [7.495, 5.572, 23.443], [7.378, 1.834, 17.655], [5.8, 3.981, 18.232], [1.1, 0.325, 23.866], [1.097, 7.326, 23.875], [6.347, 7.324, 23.868], [4.603, 5.675, 18.178], [4.684, 0.28, 20.163], [4.792, 2.01, 18.202], [4.909, 3.823, 22.34], [8.749, 9.07, 21.857], [4.654, 3.867, 20.079], [2.218, 0.323, 19.868], [0.775, 2.076, 22.052], [4.91, 7.322, 22.342], [7.155, 9.05, 18.228], [5.963, 7.348, 18.454], [9.721, 2.456, 18.09], [1.945, 5.361, 17.91], [1.688, 0.917, 13.633], [5.906, 7.633, 16.274], [8.679, 0.97, 11.979], [9.571, 8.917, 15.674], [7.391, 7.297, 19.975], [3.046, 8.894, 15.812], [0.604, 4.02, 15.077], [3.052, 0.752, 11.767], [0.52, 7.1, 16.303], [5.242, 1.887, 15.165], [0.673, 0.372, 18.259], [5.329, 5.758, 14.956], [5.556, 3.149, 13.167], [1.065, 9.512, 14.686], [6.293, 8.905, 12.431], [4.924, 9.107, 14.313], [3.159, 6.404, 15.246], [1.91, 2.326, 18.173]]}, "structure_after_r2SCAN": {"cell_angstrom": [10.5, 10.5, 29.0], "elements": "Si Si O O Si O O Si O Si Si Si O O O O Si Si O O O O Si O O O O O Si O Si O O O O O Si O Si O Si O O O O O O O O O Si O Si Si Si Si O Si O O O O O Si Si O O O O O O Si O Hf O Hf O O O O O O O O O Hf O Hf Hf O O O O O O Hf Hf O Hf Hf O O O O O O Hf Hf O Hf Hf Hf O O Hf O Hf O O Hf O Hf O O Hf Hf O Hf O O O O O O Hf O O O O Hf O Hf O O La O Ca La O La O O O La Ca Ca O O Ca O O O", "tags": "011000010001101000101101010110100101011010111000000101110001111011010101222121111121211212211212111121122221112122212222222212112221112211221111111111111111111111", "positions_angstrom": [[4.136, 7.156, 6.324], [6.325, 8.745, 14.993], [7.541, 2.881, 11.168], [8.192, 3.64, 8.642], [0.783, 10.255, 5.976], [3.46, 0.611, 9.008], [5.888, 6.121, 8.543], [4.227, 6.401, 11.649], [10.328, 5.417, 7.921], [1.398, 2.364, 6.469], [1.23, 7.497, 5.895], [9.153, 1.581, 16.378], [8.382, 9.323, 11.089], [1.045, 3.868, 6.046], [2.595, 2.82, 10.056], [9.166, 0.664, 8.841], [3.33, 0.616, 7.401], [4.938, 7.411, 8.939], [5.448, 6.455, 12.624], [4.761, 0.127, 6.861], [9.895, 0.353, 15.658], [9.951, 2.05, 13.088], [5.347, 4.935, 7.52], [3.128, 0.436, 15.064], [4.253, 4.158, 8.43], [8.875, 2.823, 15.365], [7.31, 9.97, 7.077], [1.353, 6.472, 9.87], [9.358, 8.1, 10.967], [4.71, 5.647, 6.205], [8.627, 3.532, 10.172], [0.608, 2.029, 7.85], [0.932, 1.259, 5.34], [1.076, 0.642, 10.06], [3.703, 7.352, 7.883], [3.853, 5.007, 10.909], [5.804, 9.42, 7.145], [5.134, 2.703, 10.459], [9.476, 5.534, 12.198], [8.168, 1.87, 6.695], [10.508, 1.483, 9.223], [9.794, 10.191, 6.572], [6.287, 10.123, 15.886], [6.348, 0.869, 12.187], [2.794, 7.078, 12.117], [0.265, 6.257, 5.452], [1.03, 7.616, 7.524], [5.348, 8.243, 6.077], [2.071, 10.156, 6.994], [5.714, 8.797, 8.649], [7.937, 3.423, 7.069], [9.926, 2.561, 10.269], [8.584, 0.428, 7.319], [2.637, 1.18, 10.306], [3.959, 3.699, 9.966], [1.348, 6.938, 11.437], [6.418, 3.913, 6.892], [10.377, 4.962, 6.358], [2.784, 7.264, 5.467], [4.631, 7.516, 10.489], [0.425, 8.292, 11.464], [9.111, 4.925, 10.753], [9.074, 4.605, 13.455], [0.256, 6.779, 8.69], [6.029, 2.414, 11.795], [8.771, 6.989, 12.064], [2.973, 2.084, 6.771], [9.508, 7.528, 9.419], [0.846, 8.879, 5.125], [0.577, 5.792, 12.319], [8.918, 4.305, 6.114], [9.816, 3.269, 14.113], [3.922, -0.054, 23.312], [10.542, 6.944, 21.848], [6.408, 1.694, 21.548], [8.83, 5.16, 19.192], [6.405, 5.193, 21.555], [5.055, 6.926, 19.683], [2.515, 3.547, 19.667], [7.508, 5.269, 17.582], [10.22, 8.513, 17.624], [2.361, 8.485, 17.468], [1.156, 8.692, 21.556], [10.348, 5.142, 17.838], [1.154, 5.195, 21.561], [1.87, 5.15, 15.5], [7.704, -0.032, 19.5], [2.629, 1.695, 22.94], [6.307, -0.159, 18.008], [9.17, 3.443, 23.316], [9.131, 1.699, 21.352], [2.492, 6.869, 19.41], [10.231, -0.024, 19.619], [3.884, 1.701, 21.356], [7.765, 3.326, 19.165], [10.541, 3.444, 21.845], [3.694, 1.67, 19.191], [5.85, 3.405, 15.852], [1.124, 3.458, 18.286], [8.899, 1.612, 19.314], [6.406, 8.693, 21.553], [7.662, 8.786, 14.064], [10.246, 3.373, 19.769], [3.882, 8.692, 21.359], [3.92, 3.444, 23.314], [9.128, 5.193, 21.36], [2.628, 5.193, 22.945], [3.611, 8.713, 19.224], [5.008, 8.703, 17.774], [8.933, 8.706, 19.241], [2.627, 8.692, 22.943], [1.0, 6.954, 18.031], [9.17, -0.054, 23.306], [9.169, 6.944, 23.318], [7.877, 8.692, 22.941], [10.288, 6.984, 19.693], [10.545, -0.056, 21.839], [6.729, 3.443, 23.366], [3.879, 5.193, 21.358], [7.878, 1.695, 22.936], [3.919, 6.943, 23.313], [5.294, -0.056, 21.842], [6.731, -0.054, 23.366], [1.479, 3.442, 23.372], [3.724, 5.225, 19.269], [7.876, 5.192, 22.943], [7.845, 1.311, 17.293], [6.185, 3.624, 17.79], [1.482, -0.055, 23.366], [1.479, 6.946, 23.376], [6.728, 6.944, 23.368], [4.989, 5.316, 17.684], [5.056, -0.077, 19.699], [5.192, 1.61, 17.728], [5.291, 3.444, 21.841], [9.131, 8.69, 21.358], [5.038, 3.495, 19.588], [2.61, -0.053, 19.339], [1.157, 1.696, 21.553], [5.291, 6.942, 21.842], [7.606, 8.682, 17.667], [6.339, 6.986, 17.96], [10.167, 2.03, 17.598], [2.32, 5.015, 17.444], [1.512, 0.722, 13.616], [6.188, 7.309, 15.771], [8.574, 0.876, 11.795], [9.657, 8.509, 15.31], [7.776, 6.931, 19.457], [3.103, 8.4, 15.211], [0.813, 3.63, 14.66], [3.028, 0.771, 11.776], [0.9, 6.779, 15.807], [5.192, 1.466, 14.88], [1.136, 0.007, 17.706], [5.641, 5.239, 14.547], [5.551, 3.215, 13.081], [1.096, 9.108, 14.24], [6.277, 8.822, 12.098], [5.06, 8.976, 13.984], [3.434, 5.866, 14.753], [2.339, 1.99, 17.665]]}, "run_times": ["melt and quench of 2 cells with the learned potential PET-MAD, 64 runs (162 atoms): 2,109 to 5,651 s each on 4 vCPUs (AMD EPYC, Intel Xeon).", "r²SCAN relaxation, 128 runs (162 atoms): 99 to 1,797 s each on 16 vCPUs (AMD EPYC, Intel Xeon).", "HSE06 single point, 4 runs (162 atoms): 420 to 709 s each on 16 vCPUs (AMD EPYC)."]}